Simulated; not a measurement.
{"formula": "RhIr3Ga4", "space_group": "P4/mmm", "property": "relaxed structure and formation energy", "method": {"name": "r²SCAN", "program": "our DFT code", "known_error": "On alloys and other crystals with few anions or none in our tests, it missed measured formation enthalpies by 0.05 eV per atom and volumes by 1.5% on average. Its competing phases and elements may have used any of our builds. Put on one zero, their energies agreed within 0.13 meV per atom in nine of ten, but about one magnetic run in fifty ended in another state."}, "notes": ["A learned potential took the relaxation's first steps, and DFT finished it. No distortion of lower symmetry was looked for, except any that an order of spins or orbitals brings, so the crystal may be unstable against one.", "The values with spin–orbit coupling rest on a further run, with no atom moved. All the others leave it out. In our tests on six compounds, our DFT code and VASP differed by 0.01 eV per atom on average in the coupling's effect on the formation energy.", "The hull is built from a list of measured and predicted phases of these elements, in the same method. Most of those were relaxed by a learned potential and then loosely by DFT, which in a few left the potential's cell as it was.", "In our tests the cohesive energies of 22 transition metals missed by 0.4 eV per atom on average, and a compound carries its elements' errors in proportion.", "The states at the Fermi level are averaged over about 0.1 eV.", "A label such as Ir1 counts that element's sites, in the structure's order.", "The formation energy is relative to fcc Rh, fcc Ir and α-Ga.", "Our list of phases has no other structure of this formula, so none was compared."], "values": {"formation_energy_eV_per_atom": -0.508, "energy_above_hull_meV_per_atom": 5, "cohesive_energy_eV_per_atom": 5.28, "band_gap_eV": 0.0, "states_at_fermi_level_per_eV_per_atom": 0.34, "unenhanced_sommerfeld_coefficient_mJ_per_K2_per_mol_of_atoms": 0.8, "density_g_per_cm3": 14.44, "volume_Å3_per_atom": 13.78, "magnetic_order": "none", "formation_energy_with_spin_orbit_eV_per_atom": -0.488, "band_gap_with_spin_orbit_eV": 0.0, "states_at_fermi_level_with_spin_orbit_per_eV_per_atom": 0.34, "dimensions_of_bonding": 3, "is_polar": false, "nearest_neighbours_Å": {"Ir–Ga": 2.61, "Rh–Ga": 2.61}, "neighbours": {"Rh": "8 Ga at 2.61 Å and 6 Ir (2 at 3.01 and 4 at 3.03 Å)", "Ir1": "8 Ga at 2.62 Å, 2 Rh at 3.01 Å and 4 Ir at 3.03 Å", "Ir2": "8 Ga at 2.61 Å, 2 Ir at 3.01 Å and 4 Rh at 3.03 Å", "Ir3": "8 Ga at 2.62 Å and 6 Ir (2 at 3.01 and 4 at 3.03 Å)", "Ga": "2 Rh at 2.61 Å, 6 Ir (2 at 2.61 and 4 at 2.62 Å) and 6 Ga (1 at 2.98, 4 at 3.03 and 1 at 3.04 Å)"}, "lowest_mixture_of_other_formulas": [{"formula": "RhIrGa2", "space_group": "Fm-3m", "share_of_atoms": 0.5, "formation_energy_eV_per_atom": -0.586, "structure_is_from": "the Materials Project"}, {"formula": "IrGa", "space_group": "C2/m", "share_of_atoms": 0.5, "formation_energy_eV_per_atom": -0.441, "structure_is_by_analogy": true}], "energy_above_that_mixture_meV_per_atom": 5}, "structure": {"cell": {"a": 4.279, "c": 6.02}, "sites": [["Rh", "1a", 0, 0, 0], ["Ir", "1b", 0, 0, 0.5], ["Ir", "1c", 0.5, 0.5, 0], ["Ir", "1d", 0.5, 0.5, 0.5], ["Ga", "4i", 0, 0.5, 0.2476]], "relaxed_in": "r²SCAN", "before_relaxation": {"source": "a calculated one from the Alexandria database", "space_group": "P4/mmm", "cell": {"a": 4.33, "c": 6.077}, "sites": [["Rh", "1a", 0, 0, 0], ["Ir", "1b", 0, 0, 0.5], ["Ir", "1c", 0.5, 0.5, 0], ["Ir", "1d", 0.5, 0.5, 0.5], ["Ga", "4i", 0, 0.5, 0.2481]]}}, "notes_on_the_results": {"notes": ["The IrGa in the mixture lies 11 meV per atom below a measured form, which is in space group Pm-3m (COD 1523837).", "The relaxed crystal is itself among the listed phases, one from Alexandria.", "No lower state came from starting with parallel or opposed spins."]}, "run_times": {"relaxation_and_ground_state": ["The learned potential PET-MAD, first guess at the structure, which DFT may not use (8 atoms): 16 s on 4 vCPUs (AMD EPYC).", "Our DFT code, r²SCAN single point, 11 runs: from 6 s (8 atoms, 256 k-points, light settings) to 32 s (16 atoms, 128 k-points, spin-polarised, light settings) on 4 vCPUs (AMD EPYC), summing to 3.2 min.", "Our DFT code, r²SCAN relaxation (8 atoms, 360 k-points, 5 steps): 13 s on 4 vCPUs (AMD EPYC).", "Our DFT code, r²SCAN relaxation (8 atoms, 768 k-points, 4 steps): 10 s on 16 vCPUs (AMD EPYC).", "Our DFT code, r²SCAN single point with band energies (8 atoms, 392 k-points, bands at 193 k-points): 15 s on 4 vCPUs (AMD EPYC).", "Our DFT code, r²SCAN single point with density of states (8 atoms, 245 k-points, 1,960-point k-mesh for the density of states): 11 s on 4 vCPUs (AMD EPYC).", "Our DFT code, r²SCAN+SOC single point with density of states (8 atoms, 245 k-points, 1,960-point k-mesh for the density of states): 20 s on 16 vCPUs (AMD EPYC).", "Together these used 25 vCPU-minutes."]}}